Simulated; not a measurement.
{"material": "amorphous Hf₇₈Mg₂₂ oxide", "family": "amorphous high-κ oxides", "design": {"base": "Hf", "second": "Mg", "second_percent": 22, "third": null, "third_percent": 0, "fourth": null, "fourth_percent": 0, "nitrogen": 0}, "nominal_atomic_percent": {"Hf": 28.06, "Mg": 7.91, "O": 64.03}, "method": "The learned potential PET-MAD-S 1.6 cooled 6 melts of about 100 atoms (starting temperature 4200 to 4400 K) at 93 to 280 K/ps, with its pressure corrected to DFT's, to 45% of their starting temperature, and then to 300 K in a few ps. r²SCAN+rVV10 then relaxed each glass's atoms and volume at 0 K. Springs kept the hot anions from pairing. So fast a quench leaves more disorder than a real glass has, and the composition may really crystallise or unmix. VASP then calculated the cells in r²SCAN+rVV10 at one k-point, without spin. A cell counts as relaxed if no force is over 0.15 eV/Å. A learned potential proposes how the ions follow a strain or a field, and directions in which it slides are pinned. That can leave one cell's modulus a fifth too high. The moduli are Voigt's averages, an upper bound. Neighbours are counted within 1.32 times the cation's usual distance to its three nearest anions, and their means are over the cations. The mean bond length averages each kind of bond's median. The formation energy is from the elements' crystals and molecules, whose runs had their own cutoff and k-meshes, with no correction. The electrons' responses are plain r²SCAN's. The spectrum is of independent electrons on a finer mesh, with the empty bands raised by HSE06's shift. Tauc's line is fitted where α is 30,000 to 200,000 per cm, and no gap is given where it ends well below the cells' lowest transitions. The index is at 633 nm, from ε∞ in a finite field, with that spectrum's dispersion.", "check_against_measurements": {"summary": "Against measurements on dense films and bulk glasses of oxides and oxynitrides, this method's mean error, and its root-mean-square error in a change, were: density 1% low and 5% (45 cases); Young's modulus 18% low and 21% (29 cases); index 1% high and 3% (34 cases); dielectric constant κ 3% low and 37% (76 cases); Tauc gap 13% low and 23% (31 cases, and 1 with no value). Over amorphous materials of all sorts, they were 1% high and 2% for 50 bond lengths, and 1% high and 13% for 53 coordination numbers. No formation energy or thermal conductivity was compared.", "properties": {"density": {"bar": "met", "least_change_taken_as_resolved": "12%"}, "Young's modulus": {"bar": "missed, with an error in a change of 21% (23% among films), against a bar of 11% and 64% for predicting no change", "least_change_taken_as_resolved": "26%"}, "refractive index": {"bar": "missed, with an error in a change of 4.1% among films, against a bar of 3.5% and 19% for predicting no change", "least_change_taken_as_resolved": "7%"}, "dielectric constant κ": {"bar": "missed, with an error in a change of 37% (45% among films), against a bar of 15% and 90% for predicting no change", "least_change_taken_as_resolved": "57%"}, "Tauc gap": {"bar": "missed, with an error in a change of 23%, against a bar of 9% and 39% for predicting no change", "least_change_taken_as_resolved": "26%"}, "mean bond length": {"bar": "missed, with an error in a change of 2.7% among films, against a bar of 2% and 22% for predicting no change", "least_change_taken_as_resolved": "4%"}, "mean coordination number": {"bar": "missed, with an error in a change of 13% (15% among films), against a bar of 10% and 69% for predicting no change", "least_change_taken_as_resolved": "17%"}}}, "density_g_per_cm3": {"mean": 8.588, "standard_error": 0.087, "cells": 6}, "youngs_modulus_gpa": {"mean": 156.07, "standard_error": 7.536, "cells": 6}, "refractive_index": {"mean": 2.037, "standard_error": 0.006, "cells": 4}, "static_dielectric_constant": {"mean": 17.479, "standard_error": 0.547, "cells": 4}, "tauc_gap_ev": {"mean": 5.583, "standard_error": 0.053, "cells": 4}, "mean_coordination": {"mean": 6.139, "standard_error": 0.06, "cells": 6}, "mean_bond_length_angstrom": {"mean": 2.095, "standard_error": 0.003, "cells": 6}, "formation_energy_ev_per_atom": {"mean": -3.609, "standard_error": 0.009, "cells": 6}, "reuss_lower_bound_on_youngs_modulus_gpa": 142.105, "neighbours": {"Hf": {"O": {"number": 6.387, "median_distance_angstrom": 2.103}}, "Mg": {"O": {"number": 5.271, "median_distance_angstrom": 2.058}}, "O": {"Hf": {"number": 2.794, "median_distance_angstrom": 2.103}, "Mg": {"number": 0.659, "median_distance_angstrom": 2.058}}}, "spectrum": {"note": "Near and below the gap it includes the defect states that so fast a quench leaves.", "photon_energy_ev": [4.6, 5.1, 5.6, 6.1, 6.6, 7.1, 7.6, 8.1, 8.6], "epsilon_2": [0.0, 0.006, 0.04, 0.364, 1.234, 2.645, 4.118, 4.91, 5.27]}, "notes_on_the_results": {"remarks": ["2 of the 6 melts showed Bragg peaks at first, and ended amorphous only when cooled again, faster.", "HSE06's highest filled and lowest empty levels at Γ, which may be a defect's, lie 5.85, 5.50, 4.84, 5.26 eV apart in the cells. It puts the six levels on each side of the gap 1.11 eV further apart, on average, than r²SCAN does.", "Tauc's line is fitted to the cells' mean r²SCAN spectrum of independent electrons, raised by that much, where α is 30,000 to 200,000 cm⁻¹. α first reaches 10,000 cm⁻¹ at 5.80 eV and 100,000 cm⁻¹ at 6.40 eV.", "The cells' own indices are 2.053, 2.029, 2.028, 2.038, and those cells' mean density is 8.634 g/cm³."]}, "run_times": ["melt and quench on the learned potential PET-MAD-S 1.6 (with VASP's single points, to correct its pressure), 6 runs (100 atoms): 5,430 to 9,739 s each on 4 vCPUs (AMD EPYC, Intel Xeon).", "r²SCAN+rVV10 relaxation in VASP, 6 runs (100 atoms): 250 to 488 s each on 16 vCPUs (AMD EPYC, Intel Xeon).", "r²SCAN response to a field in VASP, 4 runs (100 atoms): 985 to 2,220 s each on 16 vCPUs (AMD EPYC, Intel Xeon).", "r²SCAN+rVV10 force constants in VASP, 4 runs (100 atoms): 435 to 801 s each on 16 vCPUs (AMD EPYC, Intel Xeon).", "r²SCAN+rVV10 elastic constants in VASP, 6 runs (100 atoms): 745 to 1,192 s each on 16 vCPUs (AMD EPYC, Intel Xeon).", "HSE06 levels in VASP, 4 runs (100 atoms): 148 to 271 s each on 16 vCPUs (AMD EPYC, Intel Xeon).", "r²SCAN optical spectrum in VASP, 4 runs (100 atoms): 412 to 868 s each on 16 vCPUs (AMD EPYC, Intel Xeon)."]}